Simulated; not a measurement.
{"formula": "CsCl", "space_group": "Pm-3m", "property": "the elastic constants, and the bulk, shear and Young's moduli", "method": {"name": "small strains, starting from the crystal as relaxed in SCAN", "program": "VASP 6.6.1", "run_in": "SCAN", "as_run": ["VASP strained the relaxed crystal, in SCAN."], "in_general": "The cell is strained slightly along each independent direction, its atoms are relaxed, and the elastic constants are read from the stresses, in the ground state's own method and magnetic order. The moduli are Hill's means for a dense polycrystal at 0 K. They say how a perfect crystal gives at first, and nothing of when it yields or breaks. Our DFT code, VASP or ABINIT gives the forces and stresses, and our own scripts fit the constants to them. Outside our DFT code they also relax the atoms, and they correct VASP's stress for its cutoff."}, "notes": ["VASP strained the relaxed crystal, in SCAN."], "structure": {"cell": {"a": 4.118}, "sites": [["Cs", "1a", 0, 0, 0], ["Cl", "1b", 0.5, 0.5, 0.5]], "relaxed_in": "SCAN", "starting_structure": "a measured one from the Crystallography Open Database"}, "values": {"bulk_modulus_in_GPa": 22, "shear_modulus_in_GPa": 13, "Young's_modulus_in_GPa": 32}, "notes_on_the_results": {"notes": ["Elastic constants in GPa (atoms relaxed under strains of about 1%): C₁₁ = 44.0, C₁₂ = 10.9, C₄₄ = 10.7.", "A polycrystal, by Hill's mean: bulk modulus 22.0 GPa, shear modulus 12.7 GPa, Young's modulus 32.0 GPa, Poisson's ratio 0.26."]}, "run_times": {"this_calculation": ["The learned potential PET-OMat, finite-difference Hessian to precondition DFT's relaxation, 2 runs (2 atoms): 1 s each on 4 vCPUs (AMD EPYC).", "VASP, SCAN relaxation in a fixed cell for the elastic constants, 2 runs (2 atoms, 256 k-points, 1 step): 35 to 40 s each on 4 vCPUs (AMD EPYC).", "Together these used 5.1 vCPU-minutes."]}}